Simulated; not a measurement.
{"formula": "Li4DyEr3S8", "space_group": "R-3m", "property": "relaxed structure and formation energy", "method": {"name": "r²SCAN", "program": "our DFT code", "known_error": "On compounds of trivalent lanthanides with 4f in the core in our tests, it missed measured volumes by 1.5% and five formation enthalpies by 0.1 eV per atom on average. Its competing phases and elements may have used any of our builds. Put on one zero, their energies agreed within 0.13 meV per atom in nine of ten, but about one magnetic run in fifty ended in another state."}, "notes": ["A learned potential took the relaxation's first steps, and DFT finished it. No distortion of lower symmetry was looked for, except any that an order of spins or orbitals brings, so the crystal may be unstable against one.", "The hull is built from a list of measured and predicted phases of these elements, in the same method. Most of those were relaxed by a learned potential and then loosely by DFT, which in a few left the potential's cell as it was.", "A label such as Li1 counts that element's sites, in the structure's order.", "The formation energy is relative to bcc Li, hcp Dy (taken without spin, though weak 5d moments would lower that metal by about 20 meV per atom in r²SCAN with 4f frozen), hcp Er (taken without spin, though weak 5d moments would lower that metal by about 20 meV per atom in r²SCAN with 4f frozen) and orthorhombic S₈.", "Our list of phases has no other structure of this formula, so none was compared.", "Dy and Er are calculated as trivalent, with their 4f electrons held in the core, so those moments and levels are left out. Their PAW files are pslibrary's, regenerated with an added f projector that was set by agreement with VASP.", "Holding 4f in the core leaves false steps in formation energy from one lanthanide to the next. The energy above the hull mostly cancels these steps. A frozen 4f shell overstates the lanthanides' contraction. In our r²SCAN tests against measured cells, insulators' volumes were typically 2% too large with Pr or Nd and 1 to 2% too small with Dy to Tm, against 0.5% too large with Y, La or Lu.", "The gap in r²SCAN is usually too narrow, but the 4f levels that are left out, above all Pr's and Tb's, can really lie inside a wide gap, and make the real one narrower still."], "caution": "Some of these results are doubtful; see the notes after them.", "structure": {"cell": {"a": 7.749, "c": 18.479}, "sites": [["Li", "3a", 0, 0, 0], ["Li", "9e", 0.5, 0, 0], ["Dy", "3b", 0, 0, 0.5], ["Er", "9d", 0.5, 0, 0.5], ["S", "6c", 0, 0, 0.2491], ["S", "18h", 0.1656, 0.8344, 0.0839]], "relaxed_in": "r²SCAN", "before_relaxation": {"source": "a calculated one from the Alexandria database", "space_group": "R-3m", "cell": {"a": 7.772, "c": 18.511}, "sites": [["Li", "3a", 0, 0, 0], ["Li", "9e", 0.5, 0, 0], ["Dy", "3b", 0, 0, 0.5], ["Er", "9d", 0.5, 0, 0.5], ["S", "6c", 0, 0, 0.2495], ["S", "18h", 0.1657, 0.8343, 0.0835]]}}, "values": {"formation_energy_eV_per_atom": -2.133, "energy_above_hull_meV_per_atom": 0, "band_gap_eV": 2.38, "density_g_per_cm3": 4.92, "volume_Å3_per_atom": 20.02, "magnetic_order_without_4f_moments": "none", "dimensions_of_bonding": 3, "is_polar": false, "nearest_neighbours_Å": {"Er–S": 2.7, "Li–S": 2.71, "Dy–S": 2.72}, "neighbours": {"Li1": "6 S at 2.71 Å [LiS₆ octahedron]", "Li2": "6 S (2 at 2.72 and 4 at 2.73 Å) [LiS₆ octahedron]", "Dy": "6 S at 2.72 Å [DyS₆ octahedron]", "Er": "6 S (4 at 2.70 and 2 at 2.71 Å) [ErS₆ octahedron]", "S1": "3 Er at 2.71 Å and 3 Li at 2.72 Å", "S2": "2 Er at 2.70 Å, 3 Li (1 at 2.71 and 2 at 2.73 Å) and 1 Dy at 2.72 Å"}, "shortest_distances_of_other_pairs_Å": {"Li–Dy": 3.81, "Li–Er": 3.81, "Li–Li": 3.87, "Dy–Er": 3.87, "Er–Er": 3.87}, "lowest_mixture_of_other_formulas": [{"formula": "LiErS2", "space_group": "R-3m", "share_of_atoms": 0.75, "formation_energy_eV_per_atom": -2.135, "structure_is_from": "the Materials Project"}, {"formula": "LiDyS2", "space_group": "R-3m", "share_of_atoms": 0.25, "formation_energy_eV_per_atom": -2.126, "structure_is_from": "the Materials Project"}], "energy_above_that_mixture_meV_per_atom": 0}, "notes_on_the_results": {"notes": ["Through its 6 S, Li1 shares edges with 6 Li and 6 Er, and corners with 6 Dy. Through its 6 S, Li2 shares edges with 6 Li, 2 Dy and 4 Er, and corners with 6 Er. Through its 6 S, Dy shares edges with 6 Li and 6 Er, and corners with 6 Li. Through its 6 S, Er shares edges with 6 Li, 2 Dy and 4 Er, and corners with 6 Li.", "No moments survive from a start with parallel spins.", "Whether the band gap is direct is left open, since the calculated cell is nearly 4 copies of a smaller one, whose bands it folds together."]}, "run_times": {"relaxation_and_ground_state": ["The learned potential PET-OMat, first guess at the structure, which DFT may not use (16 atoms): 6 s on 4 vCPUs (Intel Xeon).", "Our DFT code, r²SCAN single point, 2 runs (16 atoms): 14 s (5×5×5 k-mesh) and 17 s (3×3×3 k-mesh, spin-polarised) on 4 vCPUs (Intel Xeon).", "Our DFT code, r²SCAN relaxation (16 atoms, 3×3×3 k-mesh, 6 steps): 15 s on 4 vCPUs (Intel Xeon).", "Our DFT code, r²SCAN single point with band energies (16 atoms, 3×3×3 k-mesh, bands at 49 k-points): 10 s on 16 vCPUs (Intel Xeon).", "Our DFT code, r²SCAN single point with band energies (16 atoms, 3×3×3 k-mesh, bands at 15 k-points): 11 s on 4 vCPUs (Intel Xeon).", "Together these used 6.9 vCPU-minutes."]}}